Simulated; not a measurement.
{"formula": "Li3Ba2NbN4", "space_group": "C2/c", "property": "refractive index and optical absorption", "method": {"name": "r²SCAN by independent particles, moved to HSE06's gap, without excitons, local fields, phonons or spin–orbit coupling", "program": "dft", "known_error": "In our tests on 54 crystals with direct gaps over 1.2 eV, it missed the refractive index measured below the gap by 3% on average, while Abbe numbers were about a quarter too high, and absorption near the edge was often only half the measured."}, "notes": ["The onsets share the error of HSE06's gap. In our tests on 150 semiconductors to which it gave 1 to 4 eV, HSE06 missed the measured gap by 0.3 eV on average, and was up to about 1 eV too narrow in ionic ones.", "Coordinates of k are in the reciprocal axes of the conventional cell.", "The remaining notes are on the crystal's structure and ground state.", "The gap in r²SCAN is typically 20 to 30% too narrow, by our tests."], "structure": {"cell": {"a": 11.245, "b": 5.653, "c": 11.049, "beta": 118.75}, "sites": [["Li", "4e", 0, 0.1145, 0.25], ["Li", "8f", 0.1777, 0.2077, 0.544], ["Ba", "8f", 0.1518, 0.2821, 0.1113], ["Nb", "4e", 0, 0.6357, 0.25], ["N", "8f", 0.0777, 0.1611, 0.6624], ["N", "8f", 0.1376, 0.4282, 0.3873]], "relaxed_in": "r²SCAN", "starting_structure": "a calculated one from the Materials Project"}, "values": {"refractive_index_at_long_wavelengths": 2.35, "electronic_permittivity": 5.5, "refractive_index_at_589_nm": 2.47, "refractive_index_at_589_nm_by_polarisation": {"at 3° from a": 2.45, "nearly perpendicular to the ab plane": 2.45, "along b": 2.5}, "birefringence_at_long_wavelengths": 0.048, "birefringence_at_589_nm": 0.058, "abbe_number": 14, "onset_of_direct_absorption_at_1_per_μm_eV": 3.58, "onset_above_band_gap_eV": 0.16, "onset_of_direct_absorption_at_10_per_μm_eV": 3.71, "direct_absorption_at_589_nm_per_μm": 0, "efficiency_of_an_ideal_solar_cell_0.5_μm_thick_by_direct_absorption_percent": 0.9}, "ground_state": {"method": "r²SCAN", "program": "dft", "energy_above_hull_meV_per_atom": 4, "magnetic_order": "none"}, "notes_on_the_results": {"notes": ["Every transition is moved up by 0.62 eV, which makes the least direct gap 3.55 eV, as in HSE06. The band gap in HSE06 is 3.42 eV, and without phonons nothing is absorbed between the two.", "The transition across r²SCAN's least direct gap, at a point near k = (0.17, 0, −0.33), is weak: its Kane energy 2|p|²/m is 0.02 eV, as a mean over polarisations. The first transition at that point whose mean Kane energy is 1 eV or more lies 0.49 eV higher.", "The polarisations' onsets lie close together: their spread, from where one reaches 1 per μm to where all do, is 0.07 eV.", "Up to 11 eV, the mean ε₂, smoothed, has a peak of 8.2 at 6.3 eV."]}, "run_times": {"this_property": ["HSE06 single point with band energies (20 atoms, 30 k-points, bands at 9 k-points): 32 s on 16 vCPUs (AMD EPYC).", "r²SCAN single point with independent-particle optics, 2 runs (20 atoms, 64 k-points): 24 s (1 k-point for the optics, 63 empty bands) and 10 min (94 empty bands) on 4 vCPUs (AMD EPYC).", "Together these used 51 vCPU-minutes."]}}